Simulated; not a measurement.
{"formula": "KNpCl6", "space_group": "P-31c", "property": "relaxed structure and formation energy", "method": {"name": "r²SCAN+rVV10", "program": "dft", "known_error": "On compounds of Pa to Cm in our tests, with or without rVV10, it missed over 50 measured formation enthalpies by 0.07 to 0.08 eV per atom and 147 volumes by 2.2% on average."}, "notes": ["A learned potential took the relaxation's first steps, and DFT finished it. No distortion of lower symmetry was looked for, except any that an order of spins or orbitals brings, so the crystal may be unstable against one.", "The values with spin–orbit coupling rest on a further run, with no atom moved and the spins started along c. All the others leave it out. With Pa to Cm we haven't tested the coupling's effect on the formation energy against measurement, and it can differ much between functionals and between programs.", "The hull is built from a list of measured and predicted phases of these elements, in the same method. Most of those were relaxed by a learned potential and then loosely by DFT, which in a few left the potential's cell as it was.", "In our tests the cohesive energies of Th to Cm missed by up to 1 eV per atom.", "The formation energy is relative to bcc K, α-Np and Cl₂ molecules.", "Our list of phases has no other structure of this formula, so none was compared.", "A partly filled 5f shell has several states in r²SCAN, and a calculation can end in one that is up to 0.1 eV per atom above the lowest, with another gap and another ranking of the magnetic orders.", "The moments on neptunium are the spins alone, without the orbital moment, which opposes the spin and is usually as large or larger. The real moments on neptunium, and their order, may be quite different, or they may vanish.", "Neptunium has no stable isotope, so this crystal is radioactive.", "With spin–orbit coupling a gap in r²SCAN+rVV10 is usually too narrow, so it needn't be nearer the real one than the gap without.", "r²SCAN+rVV10 can choose the wrong magnetic order, or give one to a crystal that really has none."], "caution": "Some of these results are doubtful; see the notes after them.", "structure": {"cell": {"a": 6.715, "c": 12.606}, "sites": [["K", "2c", "1/3", "2/3", 0.25], ["Np", "2b", 0, 0, 0], ["Cl", "12i", 0.0573, 0.33, 0.6159]], "relaxed_in": "r²SCAN+rVV10", "before_relaxation": {"source": "a calculated one from the Alexandria database", "space_group": "P-31c", "cell": {"a": 7.071, "c": 13.141}, "sites": [["K", "2c", "1/3", "2/3", 0.25], ["Np", "2b", 0, 0, 0], ["Cl", "12i", 0.0351, 0.308, 0.6109]]}}, "values": {"formation_energy_eV_per_atom": -1.993, "energy_above_hull_meV_per_atom": 21, "cohesive_energy_eV_per_atom": 3.71, "band_gap_eV": 1.07, "gap_is_direct": false, "least_direct_gap_eV": 1.09, "density_g_per_cm3": 3.3, "volume_Å3_per_atom": 30.76, "magnetic_order": "antiferromagnetic", "kind_of_order_is_decided_in_this_method": false, "net_moment_μB_per_formula_unit": 0.0, "formation_energy_with_spin_orbit_eV_per_atom": -2.004, "band_gap_with_spin_orbit_eV": 0.79, "dimensions_of_bonding": 3, "is_polar": false, "nearest_neighbours_Å": {"Np–Cl": 2.52, "K–Cl": 3.13}, "neighbours": {"K": "6 Cl at 3.13 Å [KCl₆ octahedron, angles 86 to 94°]", "Np": "6 Cl at 2.52 Å [NpCl₆ octahedron]", "Cl": "1 Np at 2.52 Å and 1 K at 3.13 Å"}, "lowest_mixture_of_other_formulas": [{"formula": "K2NpCl6", "space_group": "P2_1/c", "share_of_atoms": 0.562, "formation_energy_eV_per_atom": -2.307, "structure_is_from": "Alexandria"}, {"formula": "NpCl6", "space_group": "P-3m1", "share_of_atoms": 0.438, "formation_energy_eV_per_atom": -1.637, "structure_is_by_analogy": true}], "energy_above_that_mixture_meV_per_atom": 21}, "notes_on_the_results": {"notes": ["The lowest orders that were compared lie within 1 meV per magnetic atom of each other, so in this method the crystal would order only below about 10 K, if at all, unless other pairs of spins couple more strongly.", "The magnetic order is undecided, since the lowest states are too close to rank with confidence.", "The gap depends on the order: in r²SCAN+rVV10 and on the same k-points, another state, with a net moment of 2.0 μB per formula unit, has a gap that is 0.08 eV narrower.", "The band gap is indirect, from a point near k = (0.67, −0.33, 0.12) to L. The least direct gap lies at L. r²SCAN puts the filled 5f levels of neptunium too high and the empty ones too low, so the real gap may be much wider than r²SCAN's, as it was by 1.5 to 2 eV in our tests of three dioxides. Here k is in the reciprocal axes of the conventional cell.", "A run with spin–orbit coupling can settle in several states, so it was started both afresh and from the saved density of a run without the coupling. The start from the density gives the values with the coupling, since it ended 184 meV per Np atom below the fresh start, which had a gap of 0.16 eV. These starts can't rule out a still lower state. Each run that read the density was on the DFT code, and its time includes a repeat of the run that saved it."]}, "run_times": {"relaxation_and_ground_state": ["The learned potential PET-OMat, first guess at the structure, which DFT may not use (16 atoms): 8 s on 4 vCPUs (Intel Xeon).", "r²SCAN+rVV10 single point, 3 runs (16 atoms, 32 k-points): from 22 s (spin-polarised, light settings) to 50 s (light settings) on 4 vCPUs, summing to 2.0 min.", "r²SCAN+rVV10 single point, 7 runs (spin-polarised): from 34 s (16 atoms, 32 k-points, light settings) to 76 s (16 atoms, 108 k-points) on 16 vCPUs (Intel Xeon), summing to 7.1 min.", "r²SCAN+rVV10 relaxation (16 atoms, 32 k-points, spin-polarised, 6 steps): 3.2 min on 16 vCPUs (Intel Xeon).", "r²SCAN+rVV10 single point with band energies, 3 runs (16 atoms, spin-polarised): from 60 s (18 k-points, bands at 12 k-points) to 91 s (108 k-points, bands at 19 k-points) on 16 vCPUs (Intel Xeon), summing to 3.7 min.", "r²SCAN+rVV10+SOC single point with band energies, 2 runs (16 atoms, 18 k-points): 6.4 min (with a search for the band edges over many further k-points) and 7.9 min (bands at 12 k-points) on 16 vCPUs.", "r²SCAN+rVV10+SOC single point with band energies, 2 runs (16 atoms, 18 k-points): 14 min (bands at 12 k-points) and 37 min (with a search for the band edges over many further k-points) on 4 vCPUs (Intel Xeon).", "Together these used 11 vCPU-hours."]}}